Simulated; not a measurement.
{"formula": "MnPtSb", "space_group": "F-43m", "property": "optical response and colour of a metal", "method": {"name": "r²SCAN", "program": "dft", "known_error": "In our tests on 21 metals, its reflectance near 633 nm missed the measured one by 4 percentage points in the median, but by 19 to 28 in copper, TiN and AuAl₂, and in an earlier test by 38 in VN."}, "notes": ["The spectrum is that of independent particles, without local fields or spin–orbit coupling. The free electrons' damping isn't calculated, but taken as 0.1 eV. The transitions between bands are smeared by 0.1 eV, and their lifetimes, which would smooth peaks and dips, are left out.", "A reflectance is a flat surface's at normal incidence, and the colour is that of its mirror reflection in daylight. They and ε are means over polarisations. The film is free-standing and has that mean ε, and the sunlight is AM1.5G. The sphere is far smaller than the wavelength, and a value for a range is a mean over photon energy. The dip is the lowest clear local minimum from 390 to 750 nm, and its place is only rough.", "These are the figures of the magnetic order that is given, and can change much with that order. The plasma energy and colour can be far off if the moments are false.", "The lowest plasmon is taken as the first energy at which ε₁ rises through zero with an ε₂ under 2, or under 5 if that zero is sharp. The strongest peak of energy loss can lie far higher.", "The remaining notes are on the crystal's structure and ground state.", "r²SCAN can give a metal moments that are too large, or that the real one lacks, and can choose the wrong order.", "r²SCAN's large moments on Mn made several metals' volumes over 5% too large in our tests."], "caution": "The crystal's structure or ground state is in some doubt; see the notes after the results.", "structure": {"cell": {"a": 6.213}, "sites": [["Mn", "4a", 0, 0, 0], ["Pt", "4c", 0.25, 0.25, 0.25], ["Sb", "4b", 0.5, 0.5, 0.5]], "relaxed_in": "r²SCAN", "starting_structure": "a measured one from the Crystallography Open Database"}, "values": {"unscreened_plasma_energy_of_free_electrons_eV": 5.29, "lowest_plasmon_eV": 1.62, "interband_onset_eV": null, "width_of_clear_window_above_plasmon_eV": 0.0, "reflectance_percent": {"450 nm": 40, "550 nm": 34, "633 nm": 25, "650 nm": 24}, "permittivity_at_633_nm": {"ε1": 6.1, "ε2": 4.8}, "dip_in_reflectance": {"wavelength_nm": 720, "reflectance_percent": 20}, "interband_ε2": {"0.5 eV": 17, "0.75 eV": 25, "1 eV": 9.6, "1.25 eV": 4.6, "1.5 eV": 3.0, "2 eV": 4.8, "3 eV": 12, "5 eV": 6.9}, "colour_CIELAB": {"L*": 64, "a*": -5, "b*": -8, "C*": 10}, "sunlight_absorbed_by_an_opaque_piece_percent": 50, "daylight_through_a_10_nm_film_percent": 46, "absorption_of_a_small_sphere_in_water_um2_per_um3": {"400 to 700 nm": 11, "700 to 1350 nm": 16}, "mean_interband_ε2_from_800_to_2500_nm": 12}, "ground_state": {"method": "r²SCAN", "program": "dft", "energy_above_hull_meV_per_atom": 0, "magnetic_order": "ferromagnetic"}, "notes_on_the_results": {"notes": ["With the transitions between bands, the lowest plasmon lies at 1.62 eV, where the mean ε₁ rises through zero and ε₂, with the free electrons' part, is 3.7. With such a loss a zero counts only if its width is under a fifth of its energy, and this one's is 0.32 eV.", "Up to 8 eV, the mean ε₂ of the transitions between bands has local peaks of 28 at 0.7 eV, 15 at 3.7 eV and 12 at 5.6 eV. It is already over 1 at 0.3 eV, the lowest energy that is looked at, so no onset is given. It is over 1 at the plasmon, so no clear window, in which it would stay under 1, opens there.", "Between 0.5 and 5 eV, a small sphere of it in water absorbs with its most prominent peak at 1.50 eV, where its cross-section for each volume is 41 μm² per μm³ and ε is −3.1 + 3.8i. The sphere's plasmon needs ε₁ near −3.5 and a small ε₂.", "The remaining notes are on the crystal's structure and ground state.", "Learned potentials relaxed some other structures of this formula and put them higher, and DFT didn't calculate them, so one may still be lower."]}, "run_times": {"this_property": ["r²SCAN single point with independent-particle optics (3 atoms, 15×15×15 k-mesh, 28 empty bands, spin-polarised): 2.5 min on 4 vCPUs (AMD EPYC)."]}}